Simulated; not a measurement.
{"formula": "TiV2Sb", "space_group": "Ama2", "property": "Mössbauer parameters", "of": {"nucleus": "121Sb"}, "method": {"name": "r²SCAN", "program": "dft", "known_error": "In our tests its isomer shifts missed 16 measured ones by 0.5 mm/s on average, and its quadrupole couplings missed 83 measured ones of various elements, three of them Sb's, by 10% in the median."}, "notes": ["The parameters are for atoms at rest. Velocities are for the γ ray of 37.13 keV. The coupling is eQVzz, for the ground level's tabulated quadrupole moment Q of −543 mb (Stone, IAEA, INDC(NDS)-0833, 2021).", "The hyperfine field rests on the calculated magnetic order, leaves out its orbital and dipolar parts, and isn't given as a value. At Sb in Pd₂MnSb it was 15% too large (Phys. Rev. C 13, OSTI 7362589).", "The isomer shift is against InSb, from the density at the nucleus by a straight line that is fitted to the measured shifts of 16 sites. In our tests that line put InSb itself at +0.47 mm/s, and not at zero. How well it ranks similar crystals hasn't been tested.", "Spin–orbit coupling is left out, which can move the gradients at and beside Sb. In our tests it moved some heavy elements' by next to nothing, and Bi's in Bi₂Se₃ by over half.", "The gradients are those of the magnetic state, whose order, uneven filling of the orbitals or slight distortion can give a site a gradient or an asymmetry that the structure's symmetry forbids.", "The remaining notes are on the crystal's structure and ground state.", "r²SCAN can give a metal moments that are too large, or that the real one lacks, and can choose the wrong order."], "values": {"sites": {"Sb": {"isomer_shift_mm_per_s": 3.32, "quadrupole_coupling_mm_per_s": -1.13, "Vzz_1e21_V_per_m2": 2.57, "asymmetry": 0.58, "Vzz_axis": "at 62° to its shortest bond (to V)", "contact_hyperfine_field_T": null}}}, "structure": {"cell": {"a": 5.025, "b": 7.093, "c": 7.12}, "sites": [["Ti", "4b", 0.25, 0.1275, 0], ["V", "4a", 0, 0, 0.3767], ["V", "4b", 0.25, 0.3766, 0.2524], ["Sb", "4b", 0.25, 0.2476, 0.6257]], "relaxed_in": "r²SCAN", "starting_structure": "a calculated one from the Open Quantum Materials Database"}, "ground_state": {"method": "r²SCAN", "program": "dft", "energy_above_hull_meV_per_atom": 43, "magnetic_order": "antiferromagnetic"}, "notes_on_the_results": {"notes": ["At Sb the calculation gives a contact hyperfine field of zero.", "By Löwdin's projections, Sb's valence shell holds 1.46 s and 3.86 p electrons, of which the p orbital along the axis of Vzz holds 1.28 electrons, and the two across it 1.29 each on average. These counts move charge from anions to cations, so they compare only between sites with like neighbours, and to about 0.03 electron. In our tests an imbalance of under 0.2 electron followed the gradient poorly. In a few test crystals an s electron was worth about −19 mm/s of shift, and a p electron +1."]}, "run_times": {"this_property": ["r²SCAN single point with electric field gradients, 2 runs (16 atoms, spin-polarised): 55 s (350 k-points) and 92 s (756 k-points) on 16 vCPUs (AMD EPYC).", "r²SCAN single point (16 atoms, 350 k-points, spin-polarised): 56 s on 16 vCPUs (AMD EPYC).", "Together these used 54 vCPU-minutes."]}}